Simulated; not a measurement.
{"formula": "K3Ag3As2", "space_group": "R-3m", "property": "point defect", "of": {"defect": "interstitial K"}, "method": {"name": "HSE06 supercell at one k-point, with the atoms held where r²SCAN+rVV10 left them after a search in PBEsol, and corrected for its size", "program": "VASP 6.6.1, with our DFT code for the band gap and the permittivities, and pydefect 0.10.1 for the correction"}, "notes": ["Charges from +1 to −1 were calculated, in a supercell of 48 atoms whose images lie 11.5 Å apart. There, at one mean-value k-point, away from Γ, VASP relaxed six defect structures with PBEsol, and then, with r²SCAN+rVV10, the best at each charge that the defect held. A relaxation stops, often at its first step in the second functional, once it is predicted to gain under 4 meV more in the first or 8 meV in the second, and that gain is counted. One that runs out of steps may have up to 50 meV left. The size correction (after Kumagai and Oba) uses a static permittivity of 11.6 to 11.9 by axis.", "Only its likeliest places were calculated, so a lower one may have been missed. Only the nearest neighbours are listed, so longer bonds may be left out.", "A shallow level's depth isn't the hybrid's own, since the model takes its mass and permittivity from the study in r²SCAN.", "The remaining notes are on the crystal's structure and ground state.", "The gap in r²SCAN+rVV10 is typically 20 to 30% too narrow, by our tests."], "caution": "Some of these results are doubtful; see the notes after them.", "structure": {"cell": {"a": 5.909, "c": 21.313}, "sites": [["K", "3a", 0, 0, 0], ["K", "6c", 0, 0, 0.4089], ["Ag", "9d", 0.5, 0, 0.5], ["As", "6c", 0, 0, 0.2557]], "relaxed_in": "r²SCAN+rVV10", "starting_structure": "a measured one from the Crystallography Open Database"}, "values": {"host_band_gap_eV": 1.64, "stable_charges": [1, 0], "transition_levels": [{"charges": "+1/0", "above_valence_band_eV": 1.61, "below_conduction_band_eV": 0.03, "kind": "shallow donor"}]}, "ground_state": {"method": "r²SCAN+rVV10", "program": "our DFT code", "energy_above_hull_meV_per_atom": 0, "magnetic_order": "none"}, "notes_on_the_results": {"notes": ["VASP then ran HSE06 on two of the defect's structures and on the perfect cell, with the atoms held. Those are the states that were stable in r²SCAN or might become so, and the hybrid hasn't tested any other charge. The valence-band top is the perfect cell's highest level, moved by r²SCAN's step from its k-point to the true top, and the gap of 1.6 eV is HSE06's by our DFT code.", "As the Fermi level rises through the gap, the defect's charge goes from +1 to 0. (+1/0) is shallow: no deeper state of its electron was found, and a hydrogen-like model with a calculated band mass of 0.28 free-electron masses binds it by roughly 0.027 eV. No negative state was found to be stable in the gap.", "Counting from the valence-band top, the study from r²SCAN+rVV10's energies, in the same gap, has (+1/0) shallow, about 0.027 eV from the conduction-band bottom by a hydrogen-like model.", "At a charge of +1, it has 1 K at 2.82 Å, 3 Ag at 3.04 to 3.07 Å and 3 As at 3.33 to 3.37 Å, and one K atom has moved 1.4 Å away from it.", "In HSE06 some of the charge is in a band at a charge of 0, so that state is left out.", "These further numbers aren't settled. A state at a charge of 0 isn't counted, since some of the charge is in a band. If it is counted, then by HSE06's own states, at +1 and 0, (+1/0) lies 0.40 eV inside the conduction band. The energy of so spread an electron depends on the cell. At its one k-point, the perfect crystal's lowest empty level lies 0.67 eV above the conduction-band bottom, and the electron gains up to 0.10 eV by exchange with itself."], "on_the_method": {"known_error": "This sort of defect wasn't checked systematically, but donors' levels deeper than 0.1 eV were 0.3 eV from measured ones on average, and anion vacancies' 0.5 eV."}}, "run_times": {"this_property": ["Our DFT code, r²SCAN single point, 2 runs (8 atoms): 6 s (50 k-points) and 6 s (196 k-points) on 4 vCPUs (AMD EPYC).", "Our DFT code, r²SCAN single point with band energies, 2 runs (8 atoms, 50 k-points): 4 s (bands at 12 k-points) and 7 s (bands at 48 k-points) on 4 vCPUs (AMD EPYC).", "Our DFT code, HSE06 single point with band energies (8 atoms, 108 k-points, bands at 2 k-points): 78 s on 16 vCPUs (AMD EPYC).", "Our DFT code, r²SCAN single point with band energies (8 atoms, 108 k-points, bands at 4 k-points): 8 s on 4 vCPUs (AMD EPYC).", "Our DFT code, r²SCAN DFPT Γ-point phonons, permittivity and Born charges with their ground state (8 atoms, 128 k-points, further k-points of its own for the field's response): 62 s on 16 vCPUs (AMD EPYC).", "pydefect, finite-size charge corrections, 7 runs: 2 to 3 s each on 4 vCPUs, summing to 19 s.", "Its runs, timed or not, include those on the perfect crystal, and the semilocal search for the defect's structures."]}}